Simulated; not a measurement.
{"formula": "RbAcW2O8", "space_group": "C2/m", "property": "refractive index and optical absorption", "method": {"name": "r²SCAN by independent particles, moved to HSE06's gap, without excitons, local fields, phonons or spin–orbit coupling", "program": "dft", "known_error": "In our tests on 54 crystals with direct gaps over 1.2 eV, it missed the refractive index measured below the gap by 3% on average, while Abbe numbers were about a quarter too high, and absorption near the edge was often only half the measured."}, "notes": ["If p, d or f levels of W form a band edge, spin–orbit coupling mixes them, which can brighten a weak or forbidden transition, though not one that parity forbids, and can shrink the spread between polarisations.", "The onsets share the error of HSE06's gap. In our tests on 35 oxides of early transition metals to which it gave over 4 eV, HSE06's gap was always wider than the measured one, mostly an edge of absorption, by 1.0 eV on average.", "Coordinates of k are in the reciprocal axes of the conventional cell.", "The remaining notes are on the crystal's structure and ground state.", "In a wide-gap oxide of Ti, V, Nb, Ta, Mo or W, the gap in r²SCAN is typically 0 to 15% below the measured edge of absorption, by our tests."], "caution": "Some of these results are doubtful; see the notes after them.", "structure": {"cell": {"a": 10.593, "b": 11.164, "c": 7.784, "beta": 126.54}, "sites": [["Rb", "4i", 0.188, 0, 0.5328], ["Ac", "4g", 0, 0.1995, 0], ["W", "4h", 0, 0.3392, 0.5], ["W", "4i", 0.302, 0, 0.0681], ["O", "4i", 0.0862, 0, 0.9108], ["O", "4i", 0.4873, 0, 0.6555], ["O", "8j", 0.045, 0.2423, 0.3627], ["O", "8j", 0.1705, 0.3774, 0.0527], ["O", "8j", 0.2122, 0.3766, 0.7293]], "relaxed_in": "r²SCAN", "starting_structure": "a guess, made by putting other elements into another crystal's structure, and relaxing or resizing it with learned potentials"}, "values": {"refractive_index_at_long_wavelengths": 1.98, "electronic_permittivity": 3.93, "refractive_index_at_589_nm": 2.02, "refractive_index_at_589_nm_by_polarisation": {"along b": 2.02, "nearly perpendicular to the ab plane": 2.02, "at 8° from a": 2.04}, "birefringence_at_long_wavelengths": 0.02, "birefringence_at_589_nm": 0.023, "abbe_number": 33, "onset_of_direct_absorption_at_1_per_μm_eV": 5.39, "onset_above_band_gap_eV": 0.11, "onset_of_direct_absorption_at_10_per_μm_eV": 5.57, "direct_absorption_at_589_nm_per_μm": 0, "efficiency_of_an_ideal_solar_cell_0.5_μm_thick_by_direct_absorption_percent": 0.0}, "ground_state": {"method": "r²SCAN", "program": "dft", "energy_above_hull_meV_per_atom": 0, "magnetic_order": "none"}, "notes_on_the_results": {"notes": ["Every transition is moved up by 1.08 eV, which makes the least direct gap 5.30 eV, as in HSE06. That is also its band gap, to within 0.02 eV.", "The transition across r²SCAN's least direct gap, at a point near k = (0, 0.33, 0), is weak: its Kane energy 2|p|²/m is 0.01 eV, as a mean over polarisations. The first transition at that point whose mean Kane energy is 1 eV or more lies 0.90 eV higher.", "Some polarisation reaches 1 per μm at 5.36 eV, and at 5.47 eV all of them do, a spread of 0.11 eV. The first polarisation lies at 13° from a and the last at 12° from c, 54° apart.", "Up to 12 eV, the mean ε₂, smoothed by 0.1 eV, has peaks of 6.7 at 6.6 eV and 4.9 at 11.0 eV.", "Spin–orbit coupling, which is left out, narrows the least direct gap by 0.09 eV, and may move the onsets by as much."]}, "run_times": {"this_property": ["HSE06 single point with band energies (24 atoms, 16 k-points, bands at 6 k-points): 33 s on 32 vCPUs (Intel Xeon).", "r²SCAN single point with independent-particle optics, 2 runs (24 atoms, 48 k-points): 82 s (1 k-point for the optics, 88 empty bands) and 19 min (121 empty bands, k·p interpolation between the k-points) on 4 vCPUs (Intel Xeon).", "Together these used 1.7 vCPU-hours."]}}